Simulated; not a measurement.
{"formula": "DyPt4In4", "space_group": "P6_3/mmc", "property": "relaxed structure and formation energy", "method": {"name": "r²SCAN", "program": "our DFT code", "known_error": "On compounds of trivalent lanthanides with 4f in the core in our tests, it missed measured volumes by 1.5% and five formation enthalpies by 0.1 eV per atom on average. Its competing phases and elements may have used any of our builds. Put on one zero, their energies agreed within 0.13 meV per atom in nine of ten, but about one magnetic run in fifty ended in another state."}, "notes": ["A learned potential took the relaxation's first steps, and DFT finished it. No distortion of lower symmetry was looked for, except any that an order of spins or orbitals brings, so the crystal may be unstable against one.", "The values with spin–orbit coupling rest on a further run, with no atom moved. All the others leave it out. In our tests on six compounds, our DFT code and VASP differed by 0.01 eV per atom on average in the coupling's effect on the formation energy. The coupling's change in the states at the Fermi level is from a coarse mesh of k-points, which in our tests left it up to 0.06 per eV per atom off.", "The hull is built from a list of measured and predicted phases of these elements, in the same method. Most of those were relaxed by a learned potential and then loosely by DFT, which in a few left the potential's cell as it was.", "The states at the Fermi level are averaged over about 0.1 eV.", "A label such as Pt1 counts that element's sites, in the structure's order.", "Our list of phases has no other structure of this formula, so none was compared.", "Dy is calculated as trivalent, with its 4f electrons held in the core, so their moment and levels are left out. Its PAW file is pslibrary's, regenerated with an added f projector that was set by agreement with VASP.", "Holding 4f in the core leaves false steps in formation energy from one lanthanide to the next. The energy above the hull mostly cancels these steps. A frozen 4f shell overstates the lanthanides' contraction.", "Its values with spin–orbit coupling are our DFT code's without it, plus the changes that VASP finds in r²SCAN, since our DFT code can't add it with our PAW files that hold 4f electrons in the core."], "structure": {"cell": {"a": 4.564, "c": 20.041}, "sites": [["Dy", "2c", "1/3", "2/3", 0.25], ["Pt", "4f", "1/3", "2/3", 0.0948], ["Pt", "4f", "1/3", "2/3", 0.6803], ["In", "4e", 0, 0, 0.1416], ["In", "4f", "1/3", "2/3", 0.5417]], "relaxed_in": "r²SCAN", "before_relaxation": {"source": "a calculated one from the Materials Project", "space_group": "P6_3/mmc", "cell": {"a": 4.564, "c": 20.111}, "sites": [["Dy", "2c", "1/3", "2/3", 0.25], ["Pt", "4f", "1/3", "2/3", 0.0947], ["Pt", "4f", "1/3", "2/3", 0.6801], ["In", "4e", 0, 0, 0.1423], ["In", "4f", "1/3", "2/3", 0.5416]]}}, "values": {"formation_energy_eV_per_atom": -0.833, "energy_above_hull_meV_per_atom": 0, "band_gap_eV": 0.0, "states_at_fermi_level_per_eV_per_atom": 0.36, "unenhanced_sommerfeld_coefficient_mJ_per_K2_per_mol_of_atoms": 0.86, "density_g_per_cm3": 12.88, "volume_Å3_per_atom": 20.08, "magnetic_order_without_4f_moments": "none", "formation_energy_with_spin_orbit_eV_per_atom": -0.809, "band_gap_with_spin_orbit_eV": 0.0, "states_at_fermi_level_with_spin_orbit_per_eV_per_atom": 0.37, "dimensions_of_bonding": 3, "is_polar": false, "nearest_neighbours_Å": {"Pt–In": 2.74, "Dy–Pt": 2.98}, "neighbours": {"Dy": "8 Pt (6 at 2.98 and 2 at 3.11 Å) and 6 In at 3.41 Å", "Pt1": "7 In (1 at 2.74, 3 at 2.80 and 3 at 2.84 Å), 1 Dy at 3.11 Å and 3 Pt at 3.14 Å", "Pt2": "4 In (3 at 2.75 and 1 at 2.78 Å), 4 Pt (1 at 2.80 and 3 at 3.14 Å) and 3 Dy at 2.98 Å", "In1": "6 Pt (3 at 2.75 and 3 at 2.80 Å), 3 In at 3.31 Å and 3 Dy at 3.41 Å", "In2": "5 Pt (1 at 2.74, 1 at 2.78 and 3 at 2.84 Å) and 6 In (3 at 3.12 and 3 at 3.31 Å)"}, "lowest_mixture_of_other_formulas": [{"formula": "DyPt2In", "space_group": "P6_3/mmc", "share_of_atoms": 0.444, "formation_energy_eV_per_atom": -1.096, "structure_is_from": "the Materials Project"}, {"formula": "PtIn2", "space_group": "Fm-3m", "share_of_atoms": 0.333, "formation_energy_eV_per_atom": -0.608, "structure_is_from": "the Materials Project"}, {"formula": "PtIn", "space_group": "P6_3/mmc", "share_of_atoms": 0.222, "formation_energy_eV_per_atom": -0.626, "structure_is_from": "OQMD"}], "energy_above_that_mixture_meV_per_atom": -5}, "notes_on_the_results": {"notes": ["The formation energy is relative to hcp Dy (taken without spin, though weak 5d moments would lower that metal by about 20 meV per atom in r²SCAN with 4f frozen), fcc Pt and tetragonal In.", "The relaxed crystal is itself among the listed phases, one from the Materials Project, and the Materials Project or the COD lists a sample in its space group.", "No lower state came from starting with parallel spins."]}, "run_times": {"relaxation_and_ground_state": ["The learned potential PET-OMat, first guess at the structure, which DFT may not use (18 atoms): 7 s on 4 vCPUs (AMD EPYC).", "Our DFT code, r²SCAN single point, 4 runs (18 atoms): from 16 s (128 k-points, light settings) to 30 s (50 k-points, spin-polarised) on 4 vCPUs (AMD EPYC), summing to 99 s.", "Our DFT code, r²SCAN single point (18 atoms, 363 k-points): 11 s on 16 vCPUs (AMD EPYC).", "Our DFT code, r²SCAN relaxation, 2 runs (18 atoms): 13 s (128 k-points, 5 steps) and 17 s (363 k-points, 3 steps) on 16 vCPUs (AMD EPYC).", "Our DFT code, r²SCAN single point with band energies (18 atoms, 162 k-points, bands at 90 k-points): 21 s on 16 vCPUs (AMD EPYC)."]}}